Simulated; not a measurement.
{"formula": "MoP4", "space_group": "C2/c", "property": "Bader charges", "method": {"name": "r²SCAN, with Bader's analysis of the density", "program": "our DFT code", "known_error": "In our tests on over 100 crystals, our DFT code's and VASP's mean charges of an element differed by 0.01 e in the median, and by about 0.3 e at most, in perchlorates, where our DFT code's match a calculation with all the electrons."}, "notes": ["Sites are numbered by element in the order of the structure's list, and are given only where an element's atoms differ by 0.05 e or more.", "A Bader charge is not an oxidation state: in a salt it's usually smaller, and in an alloy it also counts how the atoms share the space.", "Our own script averages the atoms' charges, and gives any maximum of the density on a bond between two like atoms of a non-metal or metalloid to those atoms.", "Electrons between the atoms, as in an electride, count as an atom's unless the density has a maximum there.", "The remaining notes are on the crystal's structure and ground state.", "The measured crystal that matches it was made under high pressure, and may be only metastable at normal pressure."], "values": {"mean_charges_e": {"Mo": 0.84, "P": -0.21}, "charges_of_unlike_sites_e": {"P1": -0.11, "P2": -0.31}, "mean_basin_volumes_Å3": {"Mo": 14.6, "P": 16.7}}, "structure": {"cell": {"a": 5.324, "b": 11.167, "c": 5.861, "beta": 110.79}, "sites": [["Mo", "4e", 0, 0.0595, 0.25], ["P", "8f", 0.222, 0.2769, 0.811], ["P", "8f", 0.2207, 0.4064, 0.3164]], "relaxed_in": "r²SCAN", "starting_structure": "a measured one from the Crystallography Open Database"}, "ground_state": {"method": "r²SCAN", "program": "our DFT code", "energy_above_hull_meV_per_atom": 0, "magnetic_order": "none"}, "run_times": {"this_property": ["Our DFT code, r²SCAN single point with Bader charges (10 atoms, 600 k-points): 12 s on 16 vCPUs (AMD EPYC)."]}}